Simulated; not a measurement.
{"formula": "KGeIO6", "space_group": "P312", "property": "refractive index and optical absorption", "method": {"name": "r²SCAN by independent particles, moved to HSE06's gap, without excitons, local fields, phonons or spin–orbit coupling", "program": "dft", "known_error": "In our tests on 54 crystals with direct gaps over 1.2 eV, it missed the refractive index measured below the gap by 3% on average, while Abbe numbers were about a quarter too high, and absorption near the edge was often only half the measured."}, "notes": ["If p, d or f levels of I form a band edge, spin–orbit coupling mixes them, which can brighten a weak or forbidden transition, though not one that parity forbids.", "The remaining notes are on the crystal's structure and ground state.", "The gap in r²SCAN is typically 20 to 30% too narrow, by our tests."], "values": {"refractive_index_at_long_wavelengths": 1.73, "electronic_permittivity": 2.99, "refractive_index_at_589_nm": 1.75, "refractive_index_at_589_nm_by_polarisation": {"across c": 1.78, "along c": 1.7}, "birefringence_at_long_wavelengths": 0.068, "birefringence_at_589_nm": 0.074, "abbe_number": 43, "onset_of_direct_absorption_at_1_per_μm_eV": 5.17, "onset_above_band_gap_eV": 0.53, "onset_of_direct_absorption_at_10_per_μm_eV": 5.49, "direct_absorption_at_589_nm_per_μm": 0, "efficiency_of_an_ideal_solar_cell_0.5_μm_thick_by_direct_absorption_percent": 0.0}, "structure": {"cell": {"a": 5.028, "c": 6.05}, "sites": [["K", "1a", 0, 0, 0], ["Ge", "1d", "1/3", "2/3", 0.5], ["I", "1f", "2/3", "1/3", 0.5], ["O", "6l", 0.3822, 0.002, 0.6764]], "relaxed_in": "r²SCAN", "starting_structure": "a calculated one, made by putting other elements into a structure from the Materials Project or the Crystallography Open Database and relaxing it with the learned potential PET-OMat"}, "ground_state": {"method": "r²SCAN", "program": "dft", "energy_above_hull_meV_per_atom": 6, "magnetic_order": "none"}, "notes_on_the_results": {"notes": ["Every transition is moved up by 1.17 eV, which makes the least direct gap 4.76 eV, as in HSE06. The band gap in HSE06 is 4.64 eV, and without phonons nothing is absorbed between the two.", "The transition across r²SCAN's least direct gap, at Γ, is forbidden or nearly so: its Kane energy 2|p|²/m is under 0.01 eV. The first transition at that point whose mean Kane energy is 1 eV or more lies 0.57 eV higher.", "Direct absorption that is under 1 per μm, but can still matter in a thick piece, begins at the least direct gap of 4.76 eV.", "The polarisations' onsets lie close together: their spread, from where one reaches 1 per μm to where all do, is 0.01 eV.", "Up to 12 eV, the mean ε₂, smoothed by 0.1 eV, has 5 peaks, of which the lowest in energy and the most prominent are 2.0 at 5.8 eV, 2.1 at 6.4 eV, 5.8 at 10.8 eV and 5.6 at 11.7 eV.", "The onsets share the error of HSE06's gap. In our tests on crystals other than halides to which it gave 4 to 6 eV, HSE06 missed 14 measured band gaps by 0.4 eV on average, nearly always too narrow, and 28 edges of absorption by as much, either way."]}, "run_times": {"this_property": ["HSE06 single point with band energies (9 atoms, 48 k-points, bands at 3 k-points): 11 s on 16 vCPUs (AMD EPYC).", "r²SCAN single point with independent-particle optics (9 atoms, 150 k-points, 75-point k-mesh for the optics, 67 bands, k·p interpolation between the k-points): 51 s on 4 vCPUs (Intel Xeon).", "r²SCAN single point with independent-particle optics (9 atoms, 150 k-points, 1 k-point for the optics, 17 empty bands): 20 s on 4 vCPUs (Intel Xeon).", "Together these used 7.7 vCPU-minutes."]}}